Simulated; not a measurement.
{"formula": "C6H19N4O7P", "space_group": "P2_1", "property": "spin–orbit splittings at the band edges", "method": {"name": "r²SCAN with spin–orbit coupling", "program": "dft", "known_error": "In our tests on 11 semiconductors with no atom heavier than tellurium, r²SCAN's split-off energies were typically 5% under the measured ones (in Carrier and Wei, arXiv:cond-mat/0403409), while its gaps are usually too narrow, and its spin splittings have had only one test against measurement (Sakano et al., arXiv:1205.3005)."}, "notes": ["The bands, and so the gap, were made self-consistent with spin–orbit coupling, with no atom moved.", "Coordinates of k are in the reciprocal axes of the conventional cell.", "The remaining notes are on the crystal's structure and ground state.", "In a crystal of molecules, the gap in r²SCAN+rVV10 was typically 35 to 45% narrower than by G₀W₀ in our tests."], "values": {"r²SCAN_gap_without_the_coupling_eV": 5.64, "r²SCAN_gap_with_the_coupling_eV": 5.64, "valence_top_at": "Γ", "conduction_bottom_at": "zone-boundary point k = (0, 0, 0.5)", "valence_spin_splitting_meV": 0, "valence_spin_splitting_coefficient_α_eV_Å": "under 0.05", "conduction_spin_splitting_meV": 0, "conduction_spin_splitting_coefficient_α_eV_Å": "under 0.05"}, "structure": {"cell": {"a": 7.228, "b": 7.913, "c": 10.439, "beta": 97.53}, "sites": [["C", "2a", 0.0576, 0, 0.4598], ["C", "2a", 0.1175, 0.8129, 0.274], ["C", "2a", 0.1649, 0.6692, 0.6904], ["C", "2a", 0.1983, 0.8885, 0.4031], ["C", "2a", 0.2617, 0.714, 0.2099], ["C", "2a", 0.305, 0.5426, 0.2745], ["H", "2a", 0.0023, 0.2314, 0.7158], ["H", "2a", 0.0687, 0.6156, 0.058], ["H", "2a", 0.0656, 0.9145, 0.2077], ["H", "2a", 0.0655, 0.427, 0.5255], ["H", "2a", 0.0782, 0.8757, 0.7854], ["H", "2a", 0.1044, 0.2294, 0.3668], ["H", "2a", 0.1196, 0.0485, 0.5536], ["H", "2a", 0.1635, 0.8055, 0.0282], ["H", "2a", 0.2461, 0.7898, 0.4729], ["H", "2a", 0.2915, 0.2653, 0.1894], ["H", "2a", 0.2942, 0.6265, 0.0292], ["H", "2a", 0.3027, 0.4638, 0.6221], ["H", "2a", 0.3206, 0.9655, 0.3907], ["H", "2a", 0.3172, 0.8372, 0.8106], ["H", "2a", 0.3859, 0.3742, 0.959], ["H", "2a", 0.3916, 0.786, 0.2142], ["H", "2a", 0.4085, 0.3522, 0.46], ["H", "2a", 0.4313, 0.5951, 0.736], ["H", "2a", 0.4297, 0.2, 0.5611], ["P", "2a", 0.3184, 0.1162, 0.0101], ["O", "2a", 0.1381, 0.0195, 0.9882], ["O", "2a", 0.1931, 0.4233, 0.2377], ["O", "2a", 0.2904, 0.2847, 0.9301], ["O", "2a", 0.3434, 0.2848, 0.5189], ["O", "2a", 0.3676, 0.1706, 0.1578], ["O", "2a", 0.4427, 0.5308, 0.3599], ["O", "2a", 0.4867, 0.0183, 0.9788], ["N", "2a", -0.0028, 0.6432, 0.6238], ["N", "2a", 0.1912, 0.6877, 0.0713], ["N", "2a", 0.1883, 0.8023, 0.7702], ["N", "2a", 0.3095, 0.5696, 0.6788]], "relaxed_in": "r²SCAN+rVV10", "starting_structure": "a measured one from the Crystallography Open Database"}, "ground_state": {"method": "r²SCAN+rVV10", "program": "dft", "energy_above_hull_meV_per_atom": 80, "magnetic_order": "none"}, "notes_on_the_results": {"notes": ["Without the coupling, neither edge is a threefold level that lies clear of the other bands, so no split-off energy is given.", "Spins at the valence edge: the band's two branches lie within 1 meV of each other. Near Γ they have no splitting that is linear in k, or one with a coefficient under 0.05 eV Å.", "Spins at the conduction edge: the band's two branches lie within 1 meV of each other. Near the zone-boundary point k = (0, 0, 0.5) they have no splitting that is linear in k, or one with a coefficient under 0.05 eV Å."]}, "run_times": {"this_property": ["r²SCAN single point, 2 runs (74 atoms): 12 s (24 k-points) and 35 s (72 k-points) on 16 vCPUs (Intel Xeon).", "r²SCAN single point with band energies, 2 runs (74 atoms, 24 k-points): 41 s (bands at 69 k-points) and 57 s (bands at 37 k-points) on 16 vCPUs.", "r²SCAN+SOC single point with band energies (74 atoms, 24 k-points, with a search for the band edges over many further k-points): 5.4 min on 16 vCPUs (Intel Xeon).", "Together these used 2.1 vCPU-hours."]}}